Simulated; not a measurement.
{"formula": "LaNi3CuZn", "space_group": "P2/m", "property": "relaxed structure and formation energy", "method": {"name": "r²SCAN", "program": "dft", "known_error": "On alloys and other crystals with few anions or none in our tests, it missed measured formation enthalpies by 0.05 eV per atom and volumes by 1.5% on average. Its competing phases and elements may have used one too. Put on one zero, their energies agreed within 0.13 meV per atom in nine of ten, but about one magnetic run in fifty ended in another state."}, "notes": ["A learned potential took the relaxation's first steps, and DFT finished it. No distortion of lower symmetry was looked for, except any that an order of spins or orbitals brings, so the crystal may be unstable against one.", "The hull is built from a list of measured and predicted phases of these elements, in the same method. Most of those were relaxed by a learned potential and then loosely by DFT, which in a few left the potential's cell as it was.", "In our tests the cohesive energies of 22 transition metals missed by 0.4 eV per atom on average, and a compound carries its elements' errors in proportion.", "The states at the Fermi level are averaged over about 0.1 eV.", "A label such as Ni1 counts that element's sites, in the structure's order.", "Our list of phases has no other structure of this formula, so none was compared."], "values": {"formation_energy_eV_per_atom": -0.288, "energy_above_hull_meV_per_atom": 4, "cohesive_energy_eV_per_atom": 4.16, "band_gap_eV": 0.0, "states_at_fermi_level_per_eV_per_atom": 0.33, "unenhanced_sommerfeld_coefficient_mJ_per_K2_per_mol_of_atoms": 0.78, "density_g_per_cm3": 8.31, "volume_Å3_per_atom": 14.78, "magnetic_order": "none", "dimensions_of_bonding": 3, "is_polar": false, "nearest_neighbours_Å": {"Ni–Ni": 2.45, "Ni–Zn": 2.49, "Ni–Cu": 2.51, "La–Ni": 2.86}, "neighbours": {"La": "10 Ni at 2.86 to 3.24 Å, 4 Cu at 3.21 Å and 4 Zn at 3.24 Å", "Ni1": "4 Ni at 2.45 Å, 2 Zn at 2.49 Å, 2 Cu at 2.52 Å and 4 La at 3.24 Å [icosahedron]", "Ni2": "5 Ni (2 at 2.45 and 3 at 2.76 to 2.98 Å), 2 Zn at 2.51 Å, 2 Cu at 2.51 Å and 3 La (1 at 2.86, 1 at 2.91 and 1 at 2.95 Å)", "Cu": "6 Ni (4 at 2.51 and 2 at 2.52 Å), 2 Zn at 2.53 Å and 4 La at 3.21 Å [icosahedron]", "Zn": "6 Ni (2 at 2.49 and 4 at 2.51 Å), 2 Cu at 2.53 Å and 4 La at 3.24 Å [icosahedron]"}, "lowest_mixture_of_other_formulas": [{"formula": "La2Ni5Cu5", "space_group": "Pmmm", "share_of_atoms": 0.4, "formation_energy_eV_per_atom": -0.212, "structure_is_from": "the Materials Project"}, {"formula": "LaNi3Zn2", "space_group": "P6/mmm", "share_of_atoms": 0.4, "formation_energy_eV_per_atom": -0.365, "structure_is_by_analogy": true}, {"formula": "LaNi4Zn", "space_group": "Cmmm", "share_of_atoms": 0.2, "formation_energy_eV_per_atom": -0.304, "structure_is_by_analogy": true}], "energy_above_that_mixture_meV_per_atom": 4}, "structure": {"cell": {"a": 4.981, "b": 4.047, "c": 5.048, "beta": 119.41}, "sites": [["La", "1a", 0, 0, 0], ["Ni", "1h", 0.5, 0.5, 0.5], ["Ni", "2m", 0.3423, 0, 0.6613], ["Cu", "1e", 0.5, 0.5, 0], ["Zn", "1f", 0, 0.5, 0.5]], "relaxed_in": "r²SCAN", "before_relaxation": {"source": "a calculated one, made by putting other elements into a structure from the Materials Project or the Crystallography Open Database and relaxing it with the learned potential PET-OMat", "space_group": "P2/m", "cell": {"a": 5.02, "b": 4.086, "c": 5.075, "beta": 119.5}, "sites": [["La", "1a", 0, 0, 0], ["Ni", "1h", 0.5, 0.5, 0.5], ["Ni", "2m", 0.3412, 0, 0.6616], ["Cu", "1e", 0.5, 0.5, 0], ["Zn", "1f", 0, 0.5, 0.5]]}}, "notes_on_the_results": {"notes": ["The formation energy is relative to double hcp La, ferromagnetic fcc Ni, fcc Cu and hcp Zn.", "The relaxed crystal is itself among the listed phases, one built by analogy with a form of LaNi₃CuAl.", "No lower state came from starting with parallel or opposed spins."]}, "run_times": {"relaxation_and_ground_state": ["r²SCAN single point, 9 runs (6 atoms): from 11 s (392 k-points, light settings) to 35 s (1,020 k-points) on 4 vCPUs (AMD EPYC), summing to 2.8 min.", "r²SCAN single point, 5 runs (12 atoms, spin-polarised, light settings): from 13 s (192 k-points) to 15 s (180 k-points) on 16 vCPUs (AMD EPYC), summing to 69 s.", "r²SCAN relaxation (6 atoms, 420 k-points, 5 steps): 12 s on 16 vCPUs (AMD EPYC).", "r²SCAN single point with band energies (6 atoms, 504 k-points, bands at 684 k-points): 11 s on 16 vCPUs (AMD EPYC).", "Together these used 36 vCPU-minutes."]}}